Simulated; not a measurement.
{"subject": "A step of wet etching: the Si–O bond of Si(OH)₃–OAs(OH)₂, attacked in water by F⁻ with NH₄⁺, with 3 further water molecules", "context": "The cluster is a free molecule that stands for one site of arsenic-doped oxide, with no lattice to hold it. The etchant is met in ammonium fluoride. Clusters and etchants are crossed systematically, so this needn't be a workable etch, and one step's rate isn't a film's etch rate.", "cluster_smiles": "O[As](O)[O:2][Si:1](O)(O)O", "etchant_smiles": "[F-:3].[NH4+]", "numbered_atoms": "1 is the centre, 2 leaves it, and 3 or an atom like it attacks. Protons on N, O, S and halogens are free to move, so the names are of the starting forms.", "total_charge": 0, "method": {"search": "A learned potential (OrbMol-v2), with a correction for the solvent that we fitted to DFT, searched at random for the complexes, intermediates and saddles, with protons passing directly or by way of the other molecules. It kept only paths on which the named etchant breaks the named bond, though a water may bind the centre too, and which leave the cluster's other bonds whole. So an attack by another of the molecules, on another bond or on a capping group may be faster. Most of that search ran on a quicker network that we taught to copy the potential, which then refined the lowest. All structures are closed shells, so no path by way of radicals, or of the solid's own electrons and holes, was searched.", "structures_and_vibrations": "B3LYP-D4 in PySCF, in a C-PCM continuum of water with SMD's radii (but at least 2 Å for metals), then converged the lowest candidates, followed each saddle downhill to both its ends by relaxations in short steps, and gave the vibrations, by differences of its forces. Its basis is def2-SVP on H to F, and def2-TZVP on heavier atoms without the main groups' f functions, with diffuse functions on N, chalcogens and halogens. Every structure, vibration and energy here is from DFT or beyond. ", "energies": "Final energies are single points by PySCF, in the def2-TZVPD basis with density fitting, in SMD's continuum of water at 25 °C, with SMD18's radii for Br and I and at least 2 Å for each metal. Elements past Kr have def2's scalar-relativistic core potentials, and there is no other relativity, no spin–orbit coupling and no counterpoise correction. The second continuum is C-PCM, with 1.2 times the van der Waals radii (1.32 Å for H, and at least 2.4 Å for metals) and no surface tensions. The values in a vacuum are on the same structures. There most ions with two or more negative charges don't bind their last electrons, which only the basis holds in. CCSD(T) is a composite estimate of its basis limit in a vacuum, with ωB97M-V's solvation energy added: Hartree–Fock in quadruple zeta, MP2's correlation extrapolated from triple and quadruple zeta (both by PySCF), and Psi4's DLPNO-CCSD(T) less its local MP2 in triple zeta, with its normal cut-offs, but for a tight one on pairs and looser ones on triples. The bases are jun-cc-pV(n+d)Z for H, B to F and Al to Cl, cc-pwCVnZ for the d block, and aug-cc-pwCVnZ less its highest diffuse shell for the heavier p block, with core potentials from Cu on. The d block's outer cores and the heavier p block's d shells are correlated, and other cores are frozen. On 14 small reactions of ours, the local approximation was 0.014 eV (0.6% of their mean size) from canonical CCSD(T) on average, and at most 0.04 eV (3%), and bound every complex a little too weakly.", "charges_and_bond_orders": "Charges, Wiberg's bond orders (both in intrinsic atomic orbitals) and frontier levels are ωB97M-V's in SMD. Atoms are numbered by their lines in that point's own structure, and angles are in degrees.", "free_energies": "A free energy adds to each method's energy the zero-point and thermal terms of a rigid rotor and harmonic oscillator, with Grimme's free-rotor entropy for soft modes, at 1 mol/L. Each state is the lowest arrangement that was found for it, with no symmetry number or entropy of conformers, so values are for one bond. Changes of conformer and of hydrogen bonds, the moves of protons away from an intermediate's centre or within the reactants' and products' complexes, and a metal's uptake of water are all taken to be fast.", "barriers_and_rates": "The barrier is the largest rise in free energy along the path, from the separate reactants, their complex, or any intermediate that is reached before that rise's top. B3LYP-D4, with estimated thermal terms, judges which minima off the path are so reached. But where such a minimum seemed deep enough to raise the barrier, and its way in lay within about 30 kJ/mol of that top, ωB97M-V at 25 °C settles it for all methods. Every method's barrier is along the path that is lowest by ωB97M-V, which needn't be its own lowest. Rates are Eyring's, with no tunnelling or recrossing. The continuum is that of pure water at 25 °C at every temperature, which is a rough stand-in for a hot or concentrated bath, and its own entropy is counted in the energy. Bringing molecules together costs a gas's entropy here, so a barrier from the separate reactants probably grows too fast with temperature, by roughly 15 kJ/mol in 100 K, and these rates give no reliable activation energy."}, "known_errors": "These calculations missed their check against measurements, in every method. On 31 measured rates of molecules in water, ωB97M-V's barriers are 13 kJ/mol (17%) off on average, which is over a hundredfold in rate. It orders 49 of 53 clearly different pairs of molecules' rates rightly, but its differences are about as far off as the measured ones are large. Against 19 etch rates of Si, Ge and their compounds, each taken as one site's barrier, it's 27 kJ/mol (30%) off, and orders only 16 of 21 clear pairs rightly, so it doesn't predict selectivities. Its 22 activation energies are 30 kJ/mol (51%) too low on average. No molecule tested an oxidation, fluoride's attack on Si, or any bond of Si or Ge but Si–O, and nothing tested HfO₂, ZrO₂, a low-k film or any III–V compound but AlN. For Si–O bonds, ωB97M-V's barriers are 13 kJ/mol (19%) too high on average for four methylsiloxanes with H₃O⁺ and OH⁻, but 30 (30%) too low against six etch rates of silica. In our own tests, three new searches in place of the one, with an earlier and less thorough way of following them up, moved 102 barriers by 4 kJ/mol (6%) on average, 13 of them by over 10, and by at most 26. Converging and vibrating the structures again in a triple-zeta basis on every atom moved 21 smaller cases' barriers by 1.2 kJ/mol (1.4%) on average, and by at most 4. The forces leave out the grid's response. Adding it, on a finer grid, moved 34 structures' free energies by 0.3 kJ/mol on average (0.4% of a typical barrier), and by at most 3.", "separate_reactants": {"about": "The zero of every level is the cluster alone at 1 mol/L, and the etchant together with its waters at 1 mol/L, each in the continuum. That leaves out the coming together of F⁻ and NH₄⁺ from a dilute bath, whose free energy is −6 kJ/mol by ωB97M-V at 1 mol/L, from three waters round each. The etchant's waters are arranged as in a further search, for forms with fewer hydrogen bonds, whose softer vibrations lower the free energy. ", "cluster": {"centre": "Si5", "centre's_charge": 1.93, "centre's_neighbours": [{"atoms": "Si5–O4", "group": "O(As), which leaves", "length_ang": 1.64, "bond_order": 0.74, "charge": -0.97, "hydrogen_bonds_accepted": 0}, {"atoms": "Si5–O6", "group": "OH", "length_ang": 1.634, "bond_order": 0.75, "charge": -0.92, "hydrogen_bonds_accepted": 0, "angle_from_the_leaving_atom": 111}, {"atoms": "Si5–O7", "group": "OH", "length_ang": 1.636, "bond_order": 0.74, "charge": -0.92, "hydrogen_bonds_accepted": 0, "angle_from_the_leaving_atom": 112}, {"atoms": "Si5–O8", "group": "OH", "length_ang": 1.639, "bond_order": 0.75, "charge": -0.94, "hydrogen_bonds_accepted": 0, "angle_from_the_leaving_atom": 108}], "highest_filled_eV": -10.252, "lowest_empty_eV": 0.739}, "etchant_with_its_waters": {"molecules": "F⁻ + NH₄⁺ + 3 H₂O", "highest_filled_eV": -11.274, "imaginary_modes_counted_as_real_per_cm": ["50i", "33i", "23i", "15i"]}}, "mechanism": "associative: the centre takes a new group, and the bond breaks afterwards", "lowest_path_found": [{"point": "the reactants' complex", "molecules": "AsSiH₅O₆ + F⁻ + NH₄⁺ + 3 H₂O", "free_energy_at_25_C_kJ_per_mol": {"ωB97M-V": 16.5, "PBE0-D3(BJ)": 8.3, "r²SCAN-D4": 6.6, "LC-ωPBE-D3(BJ)": 20.3, "ωB97M-V in C-PCM": 2.4}, "energy_without_thermal_terms_by_ωB97M-V_kJ_per_mol": -71.8, "centre": "Si5", "centre's_charge": 1.92, "centre's_neighbours": [{"atoms": "Si5–O4", "group": "O(As), which leaves", "length_ang": 1.633, "bond_order": 0.74, "charge": -0.97, "hydrogen_bonds_accepted": 0}, {"atoms": "Si5–O6", "group": "OH", "length_ang": 1.632, "bond_order": 0.75, "charge": -0.93, "hydrogen_bonds_accepted": 1, "angle_from_the_leaving_atom": 110}, {"atoms": "Si5–O7", "group": "OH", "length_ang": 1.639, "bond_order": 0.74, "charge": -0.92, "hydrogen_bonds_accepted": 0, "angle_from_the_leaving_atom": 113}, {"atoms": "Si5–O8", "group": "OH", "length_ang": 1.633, "bond_order": 0.76, "charge": -0.94, "hydrogen_bonds_accepted": 0, "angle_from_the_leaving_atom": 108}]}, {"point": "saddle 1", "what": "Between the two ends of its descents, Si5–F9 forms.", "unstable_mode_per_cm": "164i", "that_mode_mostly_changes": ["Si5–F9"], "free_energy_at_25_C_kJ_per_mol": {"ωB97M-V": 46.8, "PBE0-D3(BJ)": 47.5, "r²SCAN-D4": 42.7, "LC-ωPBE-D3(BJ)": 53.5, "ωB97M-V in C-PCM": 31.4}, "energy_without_thermal_terms_by_ωB97M-V_kJ_per_mol": -46.5, "centre": "Si5", "centre's_charge": 1.88, "centre's_neighbours": [{"atoms": "Si5–O4", "group": "O(As), which leaves", "length_ang": 1.638, "bond_order": 0.73, "charge": -0.96, "hydrogen_bonds_accepted": 0}, {"atoms": "Si5–O6", "group": "OH", "length_ang": 1.667, "bond_order": 0.7, "charge": -0.9, "hydrogen_bonds_accepted": 1, "angle_from_the_leaving_atom": 120}, {"atoms": "Si5–O7", "group": "OH", "length_ang": 1.697, "bond_order": 0.63, "charge": -0.9, "hydrogen_bonds_accepted": 1, "angle_from_the_leaving_atom": 95}, {"atoms": "Si5–O8", "group": "OH", "length_ang": 1.656, "bond_order": 0.73, "charge": -0.92, "hydrogen_bonds_accepted": 0, "angle_from_the_leaving_atom": 119}, {"atoms": "Si5–F9", "group": "F", "length_ang": 2.123, "bond_order": 0.25, "charge": -0.65, "hydrogen_bonds_accepted": 2, "angle_from_the_leaving_atom": 86}]}, {"point": "intermediate 1", "what": "an adduct", "molecules": "AsSiH₅O₆F⁻ + NH₄⁺ + 3 H₂O", "free_energy_at_25_C_kJ_per_mol": {"ωB97M-V": 34.8, "PBE0-D3(BJ)": 32.2, "r²SCAN-D4": 29.2, "LC-ωPBE-D3(BJ)": 39.0, "ωB97M-V in C-PCM": 18.2}, "energy_without_thermal_terms_by_ωB97M-V_kJ_per_mol": -63.1, "centre": "Si5", "centre's_charge": 1.89, "centre's_neighbours": [{"atoms": "Si5–O4", "group": "O(As), which leaves", "length_ang": 1.758, "bond_order": 0.56, "charge": -0.95, "hydrogen_bonds_accepted": 1}, {"atoms": "Si5–O6", "group": "OH", "length_ang": 1.691, "bond_order": 0.66, "charge": -0.88, "hydrogen_bonds_accepted": 1, "angle_from_the_leaving_atom": 89}, {"atoms": "Si5–O7", "group": "OH", "length_ang": 1.679, "bond_order": 0.71, "charge": -0.92, "hydrogen_bonds_accepted": 0, "angle_from_the_leaving_atom": 94}, {"atoms": "Si5–O8", "group": "OH", "length_ang": 1.702, "bond_order": 0.63, "charge": -0.86, "hydrogen_bonds_accepted": 2, "angle_from_the_leaving_atom": 91}, {"atoms": "Si5–F9", "group": "F", "length_ang": 1.735, "bond_order": 0.48, "charge": -0.66, "hydrogen_bonds_accepted": 0, "angle_from_the_leaving_atom": 178}]}, {"point": "saddle 2", "what": "Between the two ends of its descents, Si5–O4 breaks.", "unstable_mode_per_cm": "190i", "that_mode_mostly_changes": ["O4–Si5"], "free_energy_at_25_C_kJ_per_mol": {"ωB97M-V": 58.4, "PBE0-D3(BJ)": 54.4, "r²SCAN-D4": 47.3, "LC-ωPBE-D3(BJ)": 65.0, "ωB97M-V in C-PCM": 42.6}, "energy_without_thermal_terms_by_ωB97M-V_kJ_per_mol": -31.6, "centre": "Si5", "centre's_charge": 1.91, "centre's_neighbours": [{"atoms": "Si5–O4", "group": "O(As), which leaves", "length_ang": 2.265, "bond_order": 0.25, "charge": -0.94, "hydrogen_bonds_accepted": 2}, {"atoms": "Si5–O6", "group": "OH", "length_ang": 1.653, "bond_order": 0.72, "charge": -0.89, "hydrogen_bonds_accepted": 1, "angle_from_the_leaving_atom": 82}, {"atoms": "Si5–O7", "group": "OH", "length_ang": 1.653, "bond_order": 0.72, "charge": -0.91, "hydrogen_bonds_accepted": 1, "angle_from_the_leaving_atom": 84}, {"atoms": "Si5–O8", "group": "OH", "length_ang": 1.638, "bond_order": 0.77, "charge": -0.93, "hydrogen_bonds_accepted": 0, "angle_from_the_leaving_atom": 87}, {"atoms": "Si5–F9", "group": "F", "length_ang": 1.656, "bond_order": 0.55, "charge": -0.63, "hydrogen_bonds_accepted": 0, "angle_from_the_leaving_atom": 175}]}, {"point": "the products' complex", "molecules": "SiH₃O₃F + AsH₂O₃⁻ + NH₄⁺ + 3 H₂O", "free_energy_at_25_C_kJ_per_mol": {"ωB97M-V": 40.8, "PBE0-D3(BJ)": 23.6, "r²SCAN-D4": 21.5, "LC-ωPBE-D3(BJ)": 44.0, "ωB97M-V in C-PCM": 18.1}, "energy_without_thermal_terms_by_ωB97M-V_kJ_per_mol": -40.1, "centre": "Si5", "centre's_charge": 1.99, "centre's_neighbours": [{"atoms": "Si5–O4", "group": "O(As), which leaves", "length_ang": 3.592, "bond_order": 0, "charge": -0.98, "hydrogen_bonds_accepted": 2}, {"atoms": "Si5–O6", "group": "OH", "length_ang": 1.63, "bond_order": 0.74, "charge": -0.92, "hydrogen_bonds_accepted": 1}, {"atoms": "Si5–O7", "group": "OH", "length_ang": 1.624, "bond_order": 0.78, "charge": -0.95, "hydrogen_bonds_accepted": 0}, {"atoms": "Si5–O8", "group": "OH", "length_ang": 1.611, "bond_order": 0.81, "charge": -0.97, "hydrogen_bonds_accepted": 0}, {"atoms": "Si5–F9", "group": "F", "length_ang": 1.615, "bond_order": 0.61, "charge": -0.6, "hydrogen_bonds_accepted": 0}]}], "barrier": {"at_25_C_kJ_per_mol": {"ωB97M-V": 58.4, "PBE0-D3(BJ)": 54.4, "r²SCAN-D4": 47.3, "LC-ωPBE-D3(BJ)": 65.0, "ωB97M-V in C-PCM": 42.6}, "range_over_the_methods_kJ_per_mol": 22.4, "that_range_as_percent_of_ωB97M-V's_barrier": 38, "by_ωB97M-V_it_runs": "from the separate reactants to saddle 2", "its_parts_by_ωB97M-V_kJ_per_mol": {"energy_in_a_vacuum": -127.4, "the_continuum": 95.8, "zero_point_energy": 20.4, "thermal_enthalpy": -9.1, "minus_T_times_entropy": 78.7}, "the_same_rise_by_the_structures'_B3LYP-D4_kJ_per_mol": 57.6}, "rates": [{"celsius": 25, "barrier_by_ωB97M-V_kJ_per_mol": 58.4, "log10_of_the_rate_per_second_with_1_mol_per_L_of_etchant_with_its_parts_together": {"ωB97M-V": 2.6, "PBE0-D3(BJ)": 3.3, "r²SCAN-D4": 4.5, "LC-ωPBE-D3(BJ)": 1.4, "ωB97M-V in C-PCM": 5.3}}, {"celsius": 80, "barrier_by_ωB97M-V_kJ_per_mol": 71.9, "log10_of_the_rate_per_second_with_1_mol_per_L_of_etchant_with_its_parts_together": {"ωB97M-V": 2.2, "PBE0-D3(BJ)": 2.8, "r²SCAN-D4": 3.9, "LC-ωPBE-D3(BJ)": 1.3, "ωB97M-V in C-PCM": 4.6}}], "net_reaction": {"about": "That bond's reaction with the neutral reagent, between separate molecules in the continuum with no explicit water, each at 1 mol/L but for water, which is pure. Against eight measured equilibria, ωB97M-V's net reactions are 28 kJ/mol (109%) too favourable for the four in which HF replaces a borate's OH, and 6 (47%) off on average for the rest. Against the NBS tables (Wagman et al., J. Phys. Chem. Ref. Data 11, Suppl. 2, 1982), ωB97M-V in SMD hydrates a lone HF 14 kJ/mol (43%) too weakly, and a water 4 kJ/mol (16%) too strongly, which by itself makes the side with HF too high.", "smiles": "F + O[As](O)O[Si](O)(O)O >> O[As](O)O + O[Si](O)(O)F", "free_energy_at_25_C_kJ_per_mol": {"ωB97M-V": -41.3, "PBE0-D3(BJ)": -40.8, "r²SCAN-D4": -45.8, "LC-ωPBE-D3(BJ)": -39.8, "CCSD(T)": -42.5, "ωB97M-V in C-PCM": -38.4}, "energy_without_thermal_terms_by_ωB97M-V_kJ_per_mol": -22.5}, "starts_in_the_search": 10847, "series": ["Si(OH)₃ bound to a glass's dopant through O, in which what changes is the group that leaves", "Si(OH)₃–OAs(OH)₂ with each etchant"], "structures_ang": {"the separate cluster": ["O 0.049 -1.047 -2.097", "As 0.842 -1.771 -0.640", "O -0.822 -2.113 0.030", "O 1.119 -0.210 0.265", "Si 0.146 1.075 0.567", "O 0.611 1.853 1.927", "O 0.305 2.257 -0.554", "O -1.400 0.542 0.675", "H 0.718 -0.869 -2.780", "H -0.749 -2.707 0.797", "H 0.531 1.386 2.773", "H 0.147 2.025 -1.481", "H -1.497 -0.423 0.518"], "the reactants' complex": ["O 2.923 0.099 -1.654", "As 3.328 0.286 0.128", "O 2.578 1.879 0.457", "O 1.929 -0.789 0.524", "Si 0.848 -1.118 1.703", "O -0.214 0.112 1.859", "O 1.548 -1.305 3.173", "O 0.094 -2.517 1.325", "F -0.022 1.990 0.123", "N 0.100 0.262 -1.964", "O -2.809 -0.331 0.722", "O -1.392 -1.973 -0.898", "O -2.599 2.190 -0.433", "H 3.626 0.492 -2.199", "H 1.600 1.941 0.263", "H -0.140 0.880 1.216", "H 2.111 -2.079 3.323", "H -0.440 -2.492 0.492", "H 1.122 0.093 -2.041", "H -0.265 0.614 -2.853", "H -0.033 0.976 -1.210", "H -0.399 -0.611 -1.702", "H -2.865 0.555 0.291", "H -2.016 -0.247 1.292", "H -1.902 -2.618 -1.411", "H -2.053 -1.419 -0.402", "H -1.638 2.232 -0.199", "H -3.020 2.900 0.076"], "saddle 1": ["O -1.336 2.288 2.015", "As -1.959 1.628 0.455", "O -0.813 2.427 -0.710", "O -1.104 0.042 0.485", "Si -0.321 -1.033 1.442", "O 1.249 -1.462 1.082", "O -1.058 -2.402 0.761", "O -0.837 -1.227 3.004", "F 0.669 0.653 2.266", "N -0.296 0.198 -2.576", "O -1.897 -2.019 -1.812", "O 2.207 -0.258 -1.333", "O 1.739 1.992 0.253", "H -0.501 1.803 2.247", "H 0.125 2.375 -0.388", "H 1.897 -0.896 1.531", "H -0.667 -3.256 0.992", "H -0.481 -0.558 3.607", "H -0.616 1.045 -2.072", "H -0.288 0.369 -3.585", "H 0.669 -0.019 -2.236", "H -0.924 -0.607 -2.351", "H -1.732 -2.832 -2.312", "H -1.597 -2.216 -0.889", "H 1.911 -0.881 -0.639", "H 2.202 0.603 -0.856", "H 1.437 1.533 1.078", "H 2.322 2.710 0.541"], "intermediate 1": ["O 2.156 -1.196 -0.407", "As 0.933 -2.129 0.582", "O 0.239 -3.178 -0.728", "O -0.341 -0.871 0.633", "Si -1.945 -0.621 -0.039", "O -1.778 1.033 0.276", "O -2.687 -1.636 1.073", "O -1.441 -1.229 -1.547", "F -3.514 -0.322 -0.718", "N 2.298 1.339 0.924", "O 0.854 0.058 -2.473", "O 0.296 0.620 2.840", "O 0.343 2.303 -0.871", "H 1.736 -0.771 -1.204", "H -0.373 -2.627 -1.272", "H -2.581 1.532 0.064", "H -2.058 -2.018 1.702", "H -2.151 -1.269 -2.205", "H 1.742 1.180 1.789", "H 1.712 1.894 0.265", "H 3.176 1.822 1.133", "H 2.473 0.412 0.483", "H 0.014 -0.411 -2.268", "H 0.735 0.934 -2.043", "H 0.560 -0.014 3.523", "H -0.028 0.062 2.088", "H 0.089 3.193 -1.158", "H -0.460 1.911 -0.440"], "saddle 2": ["O -1.069 -0.190 -3.510", "As -0.368 1.231 -2.552", "O 1.398 0.642 -2.675", "O -0.697 0.483 -1.022", "Si -0.087 -1.580 -0.314", "O -0.965 -1.141 1.016", "O 1.454 -1.010 -0.490", "O -0.849 -2.162 -1.642", "F 0.356 -3.041 0.326", "N 0.424 1.974 1.025", "O 2.422 0.137 1.893", "O -2.792 0.933 0.508", "O 0.377 -0.981 3.419", "H -0.854 -0.126 -4.455", "H 1.976 1.391 -2.895", "H -1.615 -0.409 0.939", "H 1.566 -0.316 -1.180", "H -1.014 -1.524 -2.373", "H 1.218 1.407 1.405", "H 0.767 2.886 0.710", "H -0.013 1.452 0.216", "H -0.275 2.116 1.761", "H 2.249 -0.343 1.054", "H 1.820 -0.303 2.538", "H -2.139 0.896 -0.243", "H -3.611 0.554 0.155", "H 0.488 -1.872 3.784", "H -0.165 -1.103 2.604"], "the products' complex": ["O -2.205 1.312 -0.079", "As -2.832 -0.059 -1.187", "O -2.476 -1.462 0.012", "O -1.405 -0.241 -2.114", "Si 1.045 -2.152 -0.313", "O -0.049 -1.891 0.868", "O 2.401 -1.298 -0.051", "O 0.397 -1.992 -1.779", "F 1.554 -3.680 -0.183", "N 0.147 1.663 1.413", "O 0.529 -0.557 3.170", "O 0.363 1.676 -2.536", "O 2.149 1.311 -0.586", "H -2.961 1.735 0.362", "H -3.231 -1.588 0.612", "H -1.005 -1.738 0.594", "H 2.371 -0.323 -0.251", "H -0.359 -1.301 -1.904", "H 0.116 2.586 1.854", "H 0.258 0.928 2.144", "H -0.739 1.502 0.876", "H 0.952 1.618 0.754", "H 0.308 -1.141 2.405", "H -0.163 -0.725 3.827", "H -0.339 0.974 -2.382", "H 0.691 1.516 -3.433", "H 1.553 1.465 -1.374", "H 2.932 1.865 -0.719"]}, "run_times": ["search by a learned potential (OrbMol-v2) plus a model of solvation (28 atoms): 988 s on 32 vCPUs (AMD EPYC).", "convergence of saddles, with the descents to their ends, by B3LYP-D4 in C-PCM water, in PySCF, 2 runs (28 atoms): 640 to 760 s each on 16 vCPUs (AMD EPYC, Intel Xeon).", "relaxation of the lowest candidates by B3LYP-D4 in C-PCM water, in PySCF, 3 runs (28 atoms): 438 to 1,141 s each on 16 vCPUs (AMD EPYC, Intel Xeon).", "vibrations by B3LYP-D4 in C-PCM water, in PySCF, 5 runs (28 atoms): 803 to 1,060 s each on 32 vCPUs (AMD EPYC, Intel Xeon).", "search by a learned potential (OrbMol-v2) plus a model of solvation, 2 runs (13 to 15 atoms): 99 to 397 s each on 16 vCPUs (AMD EPYC, Intel Xeon).", "relaxation of the lowest candidates by B3LYP-D4 in C-PCM water, in PySCF, 5 runs (2 to 15 atoms): 12 to 350 s each on 4 vCPUs (AMD EPYC).", "vibrations by B3LYP-D4 in C-PCM water, in PySCF (13 atoms): 223 s on 16 vCPUs (AMD EPYC).", "vibrations by B3LYP-D4 in C-PCM water, in PySCF, 4 runs (2 to 15 atoms): 7 to 250 s each on 4 vCPUs (AMD EPYC).", "search by a learned potential (OrbMol-v2) plus a model of solvation, 3 runs (2 to 8 atoms): 11 to 149 s each on 4 vCPUs (AMD EPYC).", "def2-TZVPD single points in PySCF, in four functionals in SMD water, and in ωB97M-V also in C-PCM and a vacuum, 5 runs (28 atoms): 712 to 1,056 s each on 8 vCPUs (AMD EPYC, Intel Xeon).", "def2-TZVPD single points in PySCF, in four functionals in SMD water, and in ωB97M-V also in C-PCM and a vacuum, 5 runs (2 to 15 atoms): 11 to 234 s each on 4 vCPUs (AMD EPYC)."]}